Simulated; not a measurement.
{"formula": "CrNb3(PO4)6", "space_group": "R3", "property": "magnetic ordering temperature, exchange couplings and magnons", "method": {"name": "r²SCAN+U (U = 1 eV on Cr) fit to collinear orders' energies, with a classical Monte Carlo", "program": "The DFT code and UppASD 6.0.2", "known_error": "On oxides and fluorides with a U it was mostly too low, and came within a quarter of the measured ordering temperature for 7 of 9 in our first test but only 1 of 11 in a second, where it gave 0.1 to 2 times the measured one, and it was far too high for a ferromagnetic iodide."}, "notes": ["These values belong to the calculated collinear order, which may well not be the real one, and another order would have others.", "The couplings are from the energies of collinear orders, with the relaxed crystal held. 6 runs were made, in cells of up to 68 atoms. The k-meshes have 12 to 16 points.", "The remaining notes are on the crystal's structure and ground state.", "In our tests on oxides, the gap in r²SCAN with a U missed measured ones by 0.5 eV on average, and was about as often too wide as too narrow.", "r²SCAN+U can choose the wrong magnetic order, or give one to a crystal that really has none."], "caution": "Some of these results are doubtful; see the notes after them.", "values": {"curie_temperature_K": null}, "structure": {"cell": {"a": 8.615, "c": 22.204}, "sites": [["Cr", "3a", 0, 0, 0.0013], ["Nb", "3a", 0, 0, 0.2176], ["Nb", "3a", 0, 0, 0.4991], ["Nb", "3a", 0, 0, 0.715], ["P", "9b", 0.0042, 0.2789, 0.1051], ["P", "9b", 0.0084, 0.7183, 0.6083], ["O", "9b", 0.0159, 0.824, 0.5513], ["O", "9b", 0.048, 0.2106, 0.7622], ["O", "9b", 0.013, 0.8199, 0.2661], ["O", "9b", 0.0558, 0.2088, 0.0518], ["O", "9b", 0.1535, 0.4739, 0.1165], ["O", "9b", 0.1609, 0.4731, 0.83], ["O", "9b", 0.1736, 0.709, 0.3286], ["O", "9b", 0.1812, 0.7209, 0.6161]], "relaxed_in": "r²SCAN+U (U = 1 eV on Cr)", "starting_structure": "a calculated one from the Materials Project"}, "ground_state": {"method": "r²SCAN+U", "program": "dft", "energy_above_hull_meV_per_atom": 0, "magnetic_order": "ferromagnetic", "kind_of_order_is_decided_in_this_method": false}, "notes_on_the_results": {"notes": ["The fit is too poor for any of the figures below to be given as a value. Such a misfit comes from couplings of more than two spins, from orbitals that are filled differently in different orders, or from longer couplings than could be fitted.", "They are fitted to E = −Σ J e·e over pairs of unit vectors, so a positive J favours parallel spins. There are 2 couplings, out to 8.9 Å, which take in those of longer bonds. Of the couplings, 1 is too small to tell from none, and taken as none. The fit misses the energies by 0.00 meV per spin, where those energies span 0.02 meV per spin. The spins are Cr 3.0 μB, by the orders' net moments.", "No coupling reaches 0.01 meV, so its spins are as good as free, and there are no values.", "The remaining notes are on the crystal's structure and ground state.", "The magnetic order is undecided, since the lowest states are too close to rank with confidence. The spins lie 8.6 Å or more apart and hardly couple, so they would be paramagnetic at all but the lowest temperatures."]}, "run_times": {"this_property": ["r²SCAN+U single point, 6 runs (68 atoms, spin-polarised): from 21 s (16 k-points) to 47 s (12 k-points) on 16 vCPUs (AMD EPYC), summing to 3.3 min."]}}